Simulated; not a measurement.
{"formula": "Ag2CoCl4", "space_group": "I-42m", "property": "relaxed structure and formation energy", "method": {"name": "r²SCAN+U+rVV10 (U = 2.3 eV on Co)", "program": "dft", "known_error": "On oxides and halides with a U in our tests, it missed measured formation enthalpies by 0.03 eV per atom and volumes by 2% on average. Its competing phases and elements may have used any of our builds. Put on one zero, their energies agreed within 0.13 meV per atom in nine of ten, but about one magnetic run in fifty ended in another state."}, "notes": ["A learned potential took the relaxation's first steps, and DFT finished it. No distortion of lower symmetry was looked for, except any that an order of spins or orbitals brings, so the crystal may be unstable against one.", "The hull is built from a list of measured and predicted phases of these elements, in the same method. Most of those were relaxed by a learned potential and then loosely by DFT, which in a few left the potential's cell as it was.", "The energies of the metals with a U, and of O₂, F₂ and Cl₂, each have a shift that is fitted to measured formation enthalpies.", "The formation energy is relative to fcc Ag, Co's fitted energy and Cl₂'s fitted energy.", "Our list of phases has no other structure of this formula, so none was compared.", "In our tests on five chlorides and bromides, the gap in r²SCAN with a U was up to 1.5 eV too narrow.", "r²SCAN+U+rVV10 can choose the wrong magnetic order, or give one to a crystal that really has none."], "caution": "Some of these results are doubtful; see the notes after them.", "values": {"formation_energy_eV_per_atom": -0.732, "energy_above_hull_meV_per_atom": 75, "band_gap_eV": 2.54, "gap_is_direct": false, "least_direct_gap_eV": 2.57, "density_g_per_cm3": 4.08, "volume_Å3_per_atom": 24.2, "magnetic_order": "ferromagnetic", "kind_of_order_is_decided_in_this_method": false, "net_moment_μB_per_formula_unit": 3.0, "dimensions_of_bonding": 3, "is_polar": false, "nearest_neighbours_Å": {"Co–Cl": 2.29, "Ag–Cl": 2.59}, "neighbours": {"Ag": "4 Cl at 2.59 Å [AgCl₄, with angles of 101 and 128°]", "Co": "4 Cl at 2.29 Å [CoCl₄, with angles of 98 and 137°]", "Cl": "1 Co at 2.29 Å and 2 Ag at 2.59 Å"}, "shortest_distances_of_other_pairs_Å": {"Ag–Co": 3.83, "Ag–Ag": 3.93}, "lowest_mixture_of_other_formulas": [{"formula": "AgCl", "space_group": "Fm-3m", "share_of_atoms": 0.571, "formation_energy_eV_per_atom": -0.617, "structure_is_from": "the Materials Project"}, {"formula": "CoCl2", "space_group": "R-3m", "share_of_atoms": 0.429, "formation_energy_eV_per_atom": -1.06, "structure_is_from": "the Materials Project"}], "energy_above_that_mixture_meV_per_atom": 75}, "structure": {"cell": {"a": 6.568, "c": 7.856}, "sites": [["Ag", "4d", 0, 0.5, 0.25], ["Co", "2a", 0, 0, 0], ["Cl", "8i", 0.23, 0.23, 0.1061]], "relaxed_in": "r²SCAN+U+rVV10 (U = 2.3 eV on Co)", "before_relaxation": {"source": "a calculated one, made by putting other elements into a structure from the Materials Project or the Crystallography Open Database and relaxing it with the learned potential PET-OMat", "space_group": "I-42m", "cell": {"a": 6.115, "c": 10.665}, "sites": [["Ag", "4d", 0, 0.5, 0.25], ["Co", "2a", 0, 0, 0], ["Cl", "8i", 0.2191, 0.2191, 0.1159]]}}, "notes_on_the_results": {"notes": ["The crystal's relaxation moved far from the starting structure.", "Through its 4 Cl, Ag shares corners with 4 Ag (Ag–Cl–Ag 127°) and 4 Co. Through its 4 Cl, Co shares corners with 8 Ag.", "The magnetic order is undecided, since the lowest states are too close to rank with confidence.", "The gap depends on the order: in r²SCAN+U+rVV10 and on the same k-points, another state, with opposed spins and no net moment, has a gap that is 0.06 eV wider.", "Occupations of the d shells' natural orbitals, out of 1 for each spin, with U = 2.3 eV on Co: Co, majority 1.00 × 3, 0.99 × 2 and minority 0.99 × 2, 0.17, 0.08 × 2.", "The electrons with a U may settle in several states, and this is the lowest that a search found in this cell.", "The band gap is indirect, from the zone-boundary point k = (0, 0, 1) to the zone-boundary point k = (0.5, 0, 0.5). Both edges of the gap belong to the minority spin. The least direct gap within one spin lies at a point near k = (0.63, 0, 0). Here k is in the reciprocal axes of the conventional cell."]}, "run_times": {"relaxation_and_ground_state": ["r²SCAN+U+rVV10 single point, 13 runs (spin-polarised): from 8 s (7 atoms, 75 k-points, light settings) to 65 s (14 atoms, 64 k-points, light settings) on 4 vCPUs (Intel Xeon), summing to 5.0 min.", "r²SCAN+U+rVV10 single point, 2 runs (14 atoms, spin-polarised): 12 s (108 k-points) and 13 s (64 k-points, light settings) on 16 vCPUs.", "r²SCAN+U+rVV10 search for the lowest filling of the orbitals, 2 runs (7 atoms, 16 k-points, spin-polarised, light settings): 15 to 42 s each on 4 vCPUs (Intel Xeon).", "r²SCAN+U+rVV10 relaxation, 2 runs (7 atoms, 75 k-points, spin-polarised): 24 s (2 steps) and 89 s (12 steps) on 4 vCPUs (Intel Xeon).", "r²SCAN+U+rVV10 single point (7 atoms, 75 k-points, light settings): 22 s on 4 vCPUs (Intel Xeon).", "r²SCAN+U+rVV10 single point with band energies (7 atoms, 6×6×6 k-mesh, bands at 59 k-points, spin-polarised): 13 s on 16 vCPUs (AMD EPYC).", "r²SCAN+U+rVV10 single point with band energies, 2 runs (7 atoms, 6×6×6 k-mesh, spin-polarised): 29 s (bands at 11 k-points) and 53 s (bands at 33 k-points) on 4 vCPUs (Intel Xeon).", "Together these used 48 vCPU-minutes."]}}